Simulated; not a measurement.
{"formula": "BeO", "space_group": "P6_3mc", "property": "an insulator's quasiparticle gap, as photoemission measures it", "method": {"name": "G₀W₀, starting from the crystal as relaxed in r²SCAN", "program": "dft", "settings": {"start": "PBE"}, "as_run": ["G₀W₀ from PBE, by the DFT code, on the structure that r²SCAN relaxed in the DFT code, with the screening's full dependence on frequency and without spin–orbit coupling or phonons."], "by_quantity": ["band gap, least direct gap: G₀W₀ from PBE"], "in_general": "One step of many-body perturbation theory corrects a starting functional's band edges for screened exchange and correlation. Excitons, phonons and spin–orbit coupling, which usually lower absorption edges, are left out. Started from r²SCAN it averaged 0.1 eV above 24 simple solids' measured gaps, and started from HSE06 0.3, scattering by 0.2. From r²SCAN, shallow filled d levels left gaps too narrow, by 1.4 eV in CuCl and 0.5 in ZnO, probably partly because our basis is incomplete. The DFT code calculates the quasiparticle levels. Our own scripts extrapolate them in plane waves and k-points, interpolate the corrections onto the crystal's denser bands, and for heavy atoms may estimate spin–orbit coupling from its effect in r²SCAN.", "caveats": ["One step of GW depends on its start. From PBE it usually leaves gaps too narrow, most with shallow filled d levels, or where it more than doubles PBE's gap."]}, "notes": ["G₀W₀ from PBE, by the DFT code, on the structure that r²SCAN relaxed in the DFT code, with the screening's full dependence on frequency and without spin–orbit coupling or phonons."], "structure": {"cell": {"a": 2.69, "c": 4.37}, "sites": [["Be", "2b", "1/3", "2/3", 0], ["O", "2b", "1/3", "2/3", 0.3777]], "relaxed_in": "r²SCAN", "starting_structure": "a measured one from the Crystallography Open Database"}, "values": {"band_gap_by_G₀W₀_from_PBE_in_eV": 10.78, "least_direct_gap_by_G₀W₀_from_PBE_in_eV": 10.78, "excess_of_the_least_direct_gap_over_the_band_gap_by_G₀W₀_from_PBE_in_eV": 0}, "notes_on_the_results": {"notes": ["Band gap by G₀W₀: 10.78 eV, direct, at Γ.", "In PBE, G₀W₀'s two edge states lie 7.70 eV apart. With bare exact exchange in place of PBE's exchange and correlation they would lie 18.7 eV apart, so screening takes back 7.9 eV. The quasiparticles' weights Z are 0.82 at the top and 0.86 at the bottom.", "Convergence: 245 k-points, with the screening and the empty bands cut off at 100 eV, give an unconverged 10.23 eV. Extrapolating the mesh, from 108 and 245 points, changes that by −0.01 eV. Extrapolating the basis, by runs with harder PAW files and cutoffs of up to 600 eV on a coarser mesh, changes it by +0.56 eV. The numerical error is about ±0.06 eV, mostly from the basis."], "on_the_method": {"caveats": ["The numerical error is about ±0.06 eV, mostly from the basis."], "uncertainty_of_the_calculation": {"band gap": "0.06 eV"}}}, "run_times": {"this_calculation": ["G₀W₀@PBE quasiparticle energies with their ground state, 6 runs (4 atoms): from 2 s (18 k-points, 70 bands, 100 eV screening cutoff) to 2.3 min (18 k-points, 924 bands, 600 eV screening cutoff) on 4 vCPUs (AMD EPYC), summing to 3.9 min.", "r²SCAN single point with band energies (4 atoms, 486 k-points, bands at 37 k-points): 1 s on 4 vCPUs (Intel Xeon).", "Together these used 16 vCPU-minutes."]}}